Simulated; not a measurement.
{"formula": "K3AgCu2Cl8", "space_group": "P-3m1", "property": "magnetic ground state among collinear orders", "method": {"name": "r²SCAN+rVV10", "program": "dft", "known_error": "On oxides and halides that come out as metals without a U in our tests, it told rightly whether a magnet has a net moment or is an antiferromagnet in 25 of 44, and gave moments to 32 of 38 that have no magnetic order. Its competing phases and elements may have used any of our builds. Put on one zero, their energies agreed within 0.13 meV per atom in nine of ten, but about one magnetic run in fifty ended in another state."}, "notes": ["The moments are spins alone, and a site's is that within a sphere whose radius is about 0.4 of its atom's shortest bond.", "A label such as Cl1 counts that element's sites, in the structure's order.", "r²SCAN binds monovalent Cu in halides too weakly against divalent Cu and the metal, by 0.3 to 0.5 eV for each Cu atom in our tests against measurement. So it makes the real CuCl, CuBr and CuI unstable, and halides with less Cu too stable.", "Without a U, r²SCAN+rVV10 can turn an insulating oxide or halide with moments into a metal.", "r²SCAN+rVV10 can give a metal moments that are too large, or that the real one lacks, and can choose the wrong order."], "caution": "Some of these results are doubtful; see the notes after them.", "structure": {"cell": {"a": 6.906, "c": 8.825}, "sites": [["K", "1a", 0, 0, 0], ["K", "2d", "1/3", "2/3", 0.3922], ["Ag", "1b", 0, 0, 0.5], ["Cu", "2d", "1/3", "2/3", 0.8119], ["Cl", "2d", "1/3", "2/3", 0.0566], ["Cl", "6i", 0.1679, 0.8321, 0.6859]], "relaxed_in": "r²SCAN+rVV10", "starting_structure": "a calculated one from the Alexandria database"}, "values": {"magnetic_order": "antiferromagnetic", "kind_of_order_is_decided_in_this_method": true, "net_moment_μB_per_formula_unit": 0.0, "site_moments_μB": {"Cu": [0.41, -0.41], "Cl1": [0.04, -0.04], "Cl2": [0.06, -0.06]}, "list_of_orders": [{"order": "the ground state's order (spins opposed in none of the Cu–Cu pairs at 5.19 Å and all at 6.80 Å)", "energy_meV_per_magnetic_atom": -7.6}, {"order": "spins opposed in all of the Cu–Cu pairs at 5.19 Å and all at 6.80 Å", "energy_meV_per_magnetic_atom": -7.3}, {"order": "parallel spins (0.2 μB on Ag)", "energy_meV_per_magnetic_atom": 0}, {"order": "spins opposed in all of the Cu–Cu pairs at 5.19 Å and none at 6.80 Å (0.2 μB on Ag)", "energy_meV_per_magnetic_atom": 0.7}]}, "ground_state": {"method": "r²SCAN+rVV10", "program": "dft", "energy_above_hull_meV_per_atom": 66}, "notes_on_the_results": {"notes": ["By their coarse meshes of k-points, the list's energies can be several meV off.", "Spins are parallel out to 5.19 Å, and opposed in all of the Cu–Cu pairs at 6.80 Å and in none at 6.91 Å. The spins form (001) layers 3.3 to 5.5 Å apart, two up and two down.", "This is the lowest state found from 11 collinear starts. The list's distances and energies, per Cu, are from rougher runs with fewer k-points, on the structure relaxed from parallel spins. With the full k-points, and relaxed only where that promised a gain, this state lies 10.1 meV per Cu below parallel spins. Relaxing this order promised next to no gain, so its structure is the one to which the parallel start relaxed. The list leaves out further states, from +18.7 up.", "The Ag ions lie on a symmetry axis and, by a rough count from the net moment, may have their d level partly filled, and no run started from a Jahn–Teller distortion that alternates from ion to ion. So r²SCAN+rVV10 could have missed a gap that needs such a distortion, or an order of the orbitals or charges.", "The ground state's Fermi level lies about 0.2 eV below a gap of about 3.3 eV, with 4 holes between them for every 28 atoms."]}}